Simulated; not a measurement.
{"step": "CH3C(CH3)NCHCH* → CH3CCH3* + CHCHN*", "face": "NiSi₂(111)", "about": "Part of a network of reactions for the thermal atomic layer deposition of NiSi2 on itself. The slab was cut from the crystal at rev-vdW-DF2's lattice (a = 5.437 Å), and is 10.9 Å thick, with its lowest 50% of atoms held and Si outermost. In rev-vdW-DF2 it had the lowest surface energy of 18 endings of 9 low-index faces that aren't polar, each in its smallest cell, at chemical potentials midway between those of the film's equilibria with its two neighbouring solids. In rev-vdW-DF2's tests of this slab with Cl, CO and an adatom, a finer k-mesh than the energies' moved an energy of adsorption by up to 0.02 eV (2.5%), a wider cell (where the site was the same) by 0.009 eV (1.1%), and more held layers by 0.01 eV (1.2%), where the percentages are of those energies' mean size.", "method": "Plane-wave PAW DFT in our DFT code. rev-vdW-DF2 made the structures and vibrations, from starts that learned potentials proposed, and r²SCAN+rVV10, optB88-vdW and RPBE are single points on those structures. optB88-vdW is close kin to rev-vdW-DF2, so their agreement shows little, and RPBE has no dispersion, so it binds large fragments too weakly. A star marks what is adsorbed. Each fragment is alone in its cell on a clean face, where a film that grows is crowded and rough. Energies are electronic, with no zero-point energy unless they say so. The slab is Ni36Si72, with its lowest 54 atoms held, in a cell of 1.15 nm² by 27.5 Å, with a dipole correction. Its k-mesh is 2×2 shifted for structures and 3×3 shifted for energies, which are extrapolated from a Gaussian smearing of 0.2 eV. Each energy had a search for lower electronic states. rev-vdW-DF2's also tested for a magnet, and the other methods have spin only where it found one. Wavenumbers are with the slab held still, so by the reduced mass the stretch of a bond to one of its atoms is too low, by up to about half where that atom is much the lighter. Reactants and products are each at their lowest found, and apart, from runs that aren't among those timed here. Atoms count as bonded within 1.22 times the sum of their covalent radii plus 0.1 Å, and hollows of different stacking aren't told apart.", "search": "The learned potential PET-MAD began 18 scans and 40 guesses with the bonds half made, and refined the lowest, which it also tried at 24 other places. Another learned potential climbed from 32 copies of the lowest tops. DFT tried 1 of the lowest paths, and a lower one may exist. Moves between sites and conformers are taken to be faster than the step. One calculator jumped between all these structures, which is the likely cause of any warning on its trajectory's energy.", "known_errors": ["Against 15 barriers of small molecules on Ru, Rh, Ir and NiAl, derived from measurements (three are those of functionals that match molecular beams, one of them RPBE), the mean absolute error was 0.41 eV (46% of the mean size) in rev-vdW-DF2, 0.50 (55%) in r²SCAN+rVV10, 0.35 (39%) in optB88-vdW and 0.16 (18%) in RPBE. On average rev-vdW-DF2 put the 7 from the gas 0.56 eV (77%) too low, the 5 splittings on the surface 0.29 eV (31%) too low and the 3 recombinations 0.28 eV (22%) too high. In rev-vdW-DF2, 29 differences between them of over 0.2 eV (0.87 on average) were 58% off, and 86% had the right sign. So rev-vdW-DF2 missed our pass mark (0.2 eV and 25%, with differences under 50% off and 85% right in sign). RPBE met it. Trends between faces are barely tested. No measured case had a halogen, a precursor or a large ligand, or was on Mo or a silicide.", "A random 162 steps were searched again on PET-MAD alone, about three times as hard and from another seed. In rev-vdW-DF2 its top was over 0.1 eV lower (about 14% of a typical barrier) in 24, and that much higher in 11. Only 10 of the lower ones were converged saddles that lead to the products, and those were at most 0.5 eV lower.", "As a test of the program alone, VASP made r²SCAN+rVV10 single points on the same structures for 1099 steps of smaller fragments without spin. Its barriers differed from our DFT code's by a mean 0.004 eV (0.6% of their mean size), and by at most 0.03."], "outcome": "The top is a saddle that was converged on DFT's forces, with a negative curvature along its mode. DFT relaxations from its two sides gave the structures before and after it. Those could stop at 0.05 eV/Å, so either may be a shelf and no true minimum.", "top_above_the_reactants_eV": {"rev-vdW-DF2": 0.67, "r²SCAN+rVV10": 0.68, "optB88-vdW": 0.61, "RPBE": 0.54, "range": "0.14 eV, 22% of their mean size (0.07 eV without RPBE)"}, "reaction_energy_eV": {"rev-vdW-DF2": 0.37, "r²SCAN+rVV10": 0.42, "optB88-vdW": 0.31, "RPBE": 0.18, "range": "0.24 eV, 75% of their mean size (0.11 eV without RPBE)", "signs": "agree"}, "rates": {"about": "By transition-state theory, at kT/h over the highest in free energy of the top and the two sides, with no tunnelling, diffusion or count of equivalent paths. Where two fragments meet, a constant is per site, and is to be multiplied by both coverages. The adsorbate's atoms vibrate harmonically on a rigid slab, with imaginary modes and those under 50 cm⁻¹ raised to that, which understates the entropy of what is loosely bound.", "°C": [200, 300, 400], "forward": {"rev-vdW-DF2_zero_point_change_to_the_top_eV": -0.1, "rev-vdW-DF2_prefactor_over_the_top_at_300_°C_per_s": "4.6e+13", "log10_rate_constant_per_s": {"rev-vdW-DF2": [7.5, 8.7, 9.5], "r²SCAN+rVV10": [7.4, 8.6, 9.4], "optB88-vdW": [8.2, 9.2, 10.0], "RPBE": [8.9, 9.8, 10.5], "range": [1.5, 1.2, 1.1], "range_without_RPBE": [0.8, 0.6, 0.6]}}, "backward": {"rev-vdW-DF2_zero_point_change_to_the_top_eV": -0.04, "rev-vdW-DF2_prefactor_over_the_top_at_300_°C_per_s": "8.0e+12", "log10_rate_constant_per_s": {"rev-vdW-DF2": [10.1, 10.6, 11.0], "r²SCAN+rVV10": [10.5, 10.9, 11.3], "optB88-vdW": [10.1, 10.7, 11.0], "RPBE": [9.4, 10.1, 10.5], "range": [1.1, 0.8, 0.8], "range_without_RPBE": [0.4, 0.3, 0.3]}}}, "in_rev-vdW-DF2": {"apart": {"CH3C(CH3)NCHCH*": "C to 1 Si (×2); N to 1 Ni and 1 Si", "CH3CCH3*": "C to 1 Ni and 1 Si", "CHCHN*": "C to 1 Si; N to 1 Ni and 1 Si"}, "along_the_path": {"before": {"eV_against_the_top_on_the_structures_mesh": -0.67, "parting_N5–C6_Å": 1.56, "bonded": "C to 1 Si (×2); N to 1 Ni and 1 Si"}, "top": {"eV_against_the_top_on_the_structures_mesh": 0.0, "parting_N5–C6_Å": 2.46, "bonded": "C to 1 Si (×2); N to 1 Ni and 1 Si"}, "after": {"eV_against_the_top_on_the_structures_mesh": -0.37, "parting_N5–C6_Å": 3.74, "bonded": "C to 1 Si; N to 1 Ni and 1 Si; C to 1 Ni and 1 Si"}}, "at_the_top": {"bonds_to_the_slab_Å": {"C1–Si(s)": [1.86], "N5–Si(s)": [1.76], "N5–Ni(s)": [2.08], "C6–Si(s)": [1.87]}, "own_bonds_Å": {"C1–C3": 1.36, "C3–N5": 1.38, "C6–C7": 1.48, "C6–C11": 1.49}, "bader_charge_e": -2.15, "bader_charges_e": {"C1": -0.73, "C3": 0.4, "N5": -1.43, "C6": -0.62, "C7": 0.01, "C11": 0.02}, "work_function_eV": {"clean": 4.74, "with_it": 3.98}, "d_band_centre_of_the_bonded_atoms_when_clean_eV": -2.67, "largest_move_of_a_slab_atom_Å": 0.12, "wavenumbers_cm-1": "122i 98 111 130 161 181 219 261 273 284 305 367 466 502 537 715 731 856 891 895 947 970 1034 1154 1177 1186 1283 1317 1332 1376 1392 1401 1420 1447 2876 2890 2939 2941 2971 2986 3000 3066", "structure_Å": "C1 0.00 0.00 1.72; H2 -0.79 -0.25 2.43; C3 0.89 1.00 1.99; H4 0.81 1.59 2.92; N5 1.96 1.30 1.17; C6 3.67 -0.34 1.82; C7 2.82 -1.30 2.57; H8 2.11 -1.86 1.94; H9 3.48 -2.04 3.06; H10 2.26 -0.80 3.38; C11 4.53 0.54 2.66; H12 4.94 1.40 2.11; H13 3.99 0.89 3.55; H14 5.40 -0.05 3.01; Si(s) 0.03 -0.66 -0.02; Ni(s) 1.97 0.44 -0.73; Si(s) 2.05 2.70 0.11; Si(s) 3.97 -0.63 0.00"}}, "run_times": ["a search for a fragment's poses with the learned potential PET-MAD (122 atoms): 1,528 s on 16 vCPUs (Intel Xeon).", "a search for a step's saddles with the learned potential PET-MAD (122 atoms): 896 s on 16 vCPUs (Intel Xeon).", "rev-vdW-DF2 search for a saddle and its ends in our DFT code, with the learned potential PET-MAD choosing the steps (122 atoms): 468 s on 16 vCPUs (AMD EPYC).", "rev-vdW-DF2 relaxation of a slab in our DFT code (108 atoms): 33 s on 16 vCPUs (AMD EPYC).", "rev-vdW-DF2 single point on a slab in our DFT code, with a search for lower electronic states, 3 runs (108 to 122 atoms): 26 to 999 s each on 16 vCPUs (AMD EPYC).", "r²SCAN+rVV10 single point on a slab in our DFT code, with a search for lower electronic states, 2 runs (108 to 122 atoms): 128 to 176 s each on 16 vCPUs (AMD EPYC).", "optB88-vdW single point on a slab in our DFT code, with a search for lower electronic states, 2 runs (108 to 122 atoms): 47 to 239 s each on 16 vCPUs (AMD EPYC, Intel Xeon).", "RPBE single point on a slab in our DFT code, with a search for lower electronic states, 2 runs (108 to 122 atoms): 45 to 64 s each on 16 vCPUs (AMD EPYC, Intel Xeon).", "searches for saddles and their ends with a learned potential, and not DFT (122 atoms): 7 s on one shared H100.", "rev-vdW-DF2 force constants of an adsorbate by finite differences in our DFT code, 3 runs (122 atoms): 462 to 760 s each on 16 vCPUs (AMD EPYC)."]}